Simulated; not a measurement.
{"material": "amorphous Ga₀.₇Si₀.₃O₁.₆₅ on 4H-SiC", "family": "amorphous insulators on GaN and silicon carbide", "design": {"channel": "4H-SiC", "host": "Ga", "guest": "Si", "share": 0.3, "nitrogen": 0}, "what": "one cell of amorphous Ga₀.₇Si₀.₃O₁.₆₅", "formula": "Ga32O76Si14", "method": "Quenched from the melt with the learned potential PET-MAD, which also gave the vibrations, and relaxed with its cell in r²SCAN (our DFT code). The gap with vibrations is from one snapshot, so its difference from the gap at rest is noisy. A gap is at Γ. It passes over one filled level for every 20 anions, and up to as many empty ones that are spread over fewer than ten atoms. The optical permittivity is from r²SCAN in VASP.", "check_against_measurements": {"summary": "Barriers for holes were compared with 18 photoemission values from three groups, mostly of simple oxides on GaN. A change of insulator within one group's values was 0.63 eV off, against 1.03 eV for predicting no change, but among the metal oxides alone it was hardly better than predicting no change. Barriers for electrons failed the same check (1.6 eV off, no better than no change), and oxynitrides, the interface's own dipole and the other properties are unchecked.", "properties": {"barrier for holes": {"bar": "missed, with an error in a change of 0.63 eV, where 0.5 was allowed and predicting no change gives 1.03", "least_change_taken_as_resolved": "0.65 eV"}}, "failed": {"barrier for electrons": "an error in a change of 1.63 eV, against a bar of 0.50 and 1.60 for predicting no change"}}, "known_limit": "Against 12 measured cases on GaN and SiC, ten of this method's conduction edges were within about 0.8 eV, as often high as low. MgO's was about 3 eV too low, and that of an oxide of Al and Ti 1.5 eV too high. So a change in the barrier for electrons between insulators was no better than predicting none.", "caveats": ["By our own rule, a cell is partly crystallised if its cations' strongest Bragg peak is over half a perfect crystal's. Glassy ones have 0.15 to 0.4 of it, and some lie between.", "The hybrid's gaps of these glasses can miss those of real films by about 2 eV either way. Silica's is 9.9 eV against a measured 8.9 (Afanas'ev and Stesmans, 2000), and MgO's barriers on GaN are 2.3 eV for holes and 0.1 for electrons, against a measured 1.2 and 2.8 (Supardan and colleagues, 2019)."], "quench_ps": 14.4, "partly_crystallised": false, "density_g_cm3": 3.817, "optical_permittivity_zz": 2.796, "gap_ev": {"r2scan": 3.19, "hse06": 4.364, "dielectric_dependent_pbe0": 6.215, "dielectric_dependent_pbe0_with_vibrations": 5.832}, "cations": {"Ga": {"anions_around": 4.219, "median_bond_angstrom": 1.861}, "Si": {"anions_around": 4.0, "median_bond_angstrom": 1.622}}, "largest_force_left_ev_angstrom": 0.029, "structure_from_learned_potential": {"lattice_angstrom": [[11.872, 0.0, 0.0], [0.0, 11.872, 0.0], [0.0, 0.0, 11.872]], "sites_fractional": [["O", 0.4806, 0.5123, 0.3493], ["O", 0.9084, 0.3909, 0.0182], ["O", 0.9223, 0.7139, 0.316], ["O", 0.4494, 0.1507, 0.095], ["Ga", 0.0322, 0.6563, 0.4941], ["O", 0.096, 0.6961, 0.8381], ["Ga", 0.5732, 0.8374, 0.9147], ["O", 0.9833, 0.0614, 0.7799], ["Ga", 0.7683, 0.9931, 0.0551], ["O", 0.1057, 0.7943, 0.4402], ["O", 0.6061, 0.7847, 0.6404], ["O", 0.9595, 0.1369, 0.5754], ["Ga", 0.2747, 0.2113, 0.3352], ["O", 0.9119, 0.7572, 0.5454], ["Ga", 0.3923, 0.4252, 0.4566], ["O", 0.2922, 0.0971, 0.914], ["Ga", 0.6122, 0.3636, 0.8391], ["Ga", 0.1822, 0.5999, 0.7499], ["Ga", 0.3531, 0.9696, 0.61], ["Ga", 0.298, 0.181, 0.0528], ["Si", 0.3464, 0.9758, 0.8741], ["O", 0.9675, 0.7023, 0.0994], ["Si", 0.0712, 0.3528, 0.7527], ["Ga", 0.1295, 0.4196, 0.4885], ["O", 0.1831, 0.7069, 0.0363], ["Ga", 0.5715, 0.2554, 0.0791], ["Si", 0.9143, 0.0449, 0.2922], ["O", 0.3551, 0.2579, 0.7014], ["Ga", 0.1041, 0.1774, 0.5551], ["O", 0.7422, 0.4381, 0.8656], ["O", 0.5821, 0.0969, 0.361], ["Ga", 0.4472, 0.5946, 0.8008], ["O", 0.4847, 0.1568, 0.5583], ["O", 0.3156, 0.4843, 0.1333], ["O", 0.3232, 0.5749, 0.9125], ["O", 0.1404, 0.462, 0.7901], ["Si", 0.9198, 0.8367, 0.6608], ["Ga", 0.2768, 0.2366, 0.8264], ["O", 0.357, 0.0938, 0.3856], ["O", 0.4799, 0.957, 0.505], ["O", 0.6212, 0.6329, 0.4799], ["O", 0.0505, 0.3332, 0.188], ["Si", 0.485, 0.7807, 0.175], ["Ga", 0.7992, 0.6614, 0.8076], ["O", 0.5387, 0.7124, 0.2808], ["O", 0.9424, 0.3664, 0.7979], ["O", 0.8335, 0.1032, 0.9656], ["O", 0.8981, 0.0046, 0.1597], ["O", 0.4849, 0.3753, 0.5595], ["O", 0.7036, 0.8623, 0.4059], ["O", 0.0864, 0.147, 0.0225], ["Ga", 0.1448, 0.8942, 0.5514], ["Si", 0.6335, 0.6481, 0.6202], ["O", 0.7758, 0.1319, 0.7248], ["O", 0.7613, 0.6417, 0.1698], ["O", 0.5454, 0.5735, 0.6865], ["O", 0.9317, 0.9448, 0.3805], ["O", 0.8865, 0.784, 0.7783], ["O", 0.457, 0.7427, 0.8719], ["Si", 0.4773, 0.2677, 0.6407], ["Si", 0.6729, 0.1264, 0.2638], ["Ga", 0.0723, 0.1847, 0.1683], ["Si", 0.994, 0.4303, 0.1189], ["O", 0.6501, 0.0358, 0.1549], ["Si", 0.8734, 0.4363, 0.8936], ["O", 0.2315, 0.1796, 0.1904], ["Ga", 0.2943, 0.6687, 0.5572], ["O", 0.3999, 0.9956, 0.7512], ["O", 0.2654, 0.4978, 0.4963], ["O", 0.4091, 0.6915, 0.4599], ["O", 0.8216, 0.8498, 0.0496], ["O", 0.0926, 0.8905, 0.1924], ["O", 0.0566, 0.8677, 0.6804], ["O", 0.2833, 0.8352, 0.5876], ["O", 0.0913, 0.5092, 0.0571], ["O", 0.1707, 0.2651, 0.4393], ["Ga", 0.9769, 0.8714, 0.0947], ["Ga", 0.7124, 0.1158, 0.8617], ["Ga", 0.6066, 0.8663, 0.516], ["Ga", 0.1001, 0.852, 0.8374], ["O", 0.4464, 0.9065, 0.2107], ["O", 0.4925, 0.4549, 0.8738], ["O", 0.3883, 0.7105, 0.1124], ["Ga", 0.8494, 0.822, 0.4096], ["Si", 0.4772, 0.0853, 0.4437], ["O", 0.7579, 0.6197, 0.6669], ["Ga", 0.4967, 0.0045, 0.1072], ["O", 0.0218, 0.1258, 0.2983], ["O", 0.3264, 0.6239, 0.7029], ["Ga", 0.0466, 0.6359, 0.9744], ["O", 0.141, 0.6525, 0.6055], ["O", 0.1282, 0.2399, 0.8018], ["O", 0.6308, 0.2335, 0.9374], ["Ga", 0.112, 0.7798, 0.2863], ["Si", 0.8928, 0.6401, 0.2024], ["O", 0.582, 0.2683, 0.7249], ["Ga", 0.9873, 0.0797, 0.9301], ["O", 0.6502, 0.2471, 0.2088], ["O", 0.6587, 0.9739, 0.9215], ["Si", 0.893, 0.0779, 0.6795], ["O", 0.0168, 0.5133, 0.4525], ["O", 0.5009, 0.3919, 0.0948], ["O", 0.5872, 0.8037, 0.0801], ["O", 0.3737, 0.3313, 0.33], ["Ga", 0.7258, 0.7305, 0.0554], ["O", 0.855, 0.9513, 0.6299], ["O", 0.6877, 0.7131, 0.9055], ["O", 0.0835, 0.3325, 0.6155], ["Ga", 0.2121, 0.5967, 0.1432], ["O", 0.1741, 0.6436, 0.2805], ["O", 0.2541, 0.8726, 0.8765], ["Ga", 0.3812, 0.4472, 0.9875], ["Ga", 0.4283, 0.4314, 0.2241], ["O", 0.7958, 0.1121, 0.315], ["O", 0.3098, 0.3079, 0.9622], ["O", 0.0239, 0.9209, 0.9516], ["Si", 0.514, 0.64, 0.3935], ["O", 0.9059, 0.5739, 0.8942], ["O", 0.9317, 0.5116, 0.2091], ["O", 0.1998, 0.0426, 0.5699], ["O", 0.4428, 0.9436, 0.9679], ["Ga", 0.3252, 0.7254, 0.9676]]}, "structure_after_r2scan": {"lattice_angstrom": [[11.935, -0.007, 0.05], [-0.007, 11.961, -0.219], [0.05, -0.219, 11.707]], "sites_fractional": [["O", 0.4767, 0.5101, 0.3576], ["O", 0.9043, 0.393, 0.0155], ["O", 0.9308, 0.7212, 0.3118], ["O", 0.4552, 0.1528, 0.1053], ["Ga", 0.0502, 0.6598, 0.4797], ["O", 0.0944, 0.6947, 0.8328], ["Ga", 0.5738, 0.8341, 0.9154], ["O", 0.9819, 0.0694, 0.7751], ["Ga", 0.7668, 0.9913, 0.0573], ["O", 0.1128, 0.8059, 0.4372], ["O", 0.6083, 0.7856, 0.6425], ["O", 0.9528, 0.132, 0.5678], ["Ga", 0.2779, 0.2062, 0.3333], ["O", 0.9227, 0.7542, 0.5419], ["Ga", 0.3939, 0.4163, 0.4631], ["O", 0.2885, 0.0973, 0.9212], ["Ga", 0.6117, 0.3509, 0.837], ["Ga", 0.1787, 0.6008, 0.7344], ["Ga", 0.3562, 0.9981, 0.6132], ["Ga", 0.3094, 0.1838, 0.0587], ["Si", 0.3459, 0.976, 0.8809], ["O", 0.9664, 0.703, 0.0918], ["Si", 0.0695, 0.3544, 0.7507], ["Ga", 0.1323, 0.4132, 0.4879], ["O", 0.1841, 0.6995, 0.0326], ["Ga", 0.5764, 0.2568, 0.0854], ["Si", 0.9142, 0.0479, 0.2954], ["O", 0.3467, 0.2584, 0.7074], ["Ga", 0.0957, 0.1763, 0.546], ["O", 0.7393, 0.429, 0.8609], ["O", 0.5841, 0.1104, 0.3709], ["Ga", 0.4485, 0.5906, 0.8011], ["O", 0.4516, 0.1301, 0.5668], ["O", 0.318, 0.4889, 0.1363], ["O", 0.3342, 0.5707, 0.9175], ["O", 0.1351, 0.4686, 0.7811], ["Si", 0.9262, 0.8344, 0.6604], ["Ga", 0.27, 0.2344, 0.8347], ["O", 0.3594, 0.0857, 0.3711], ["O", 0.4845, 0.9465, 0.4911], ["O", 0.6209, 0.6373, 0.476], ["O", 0.0471, 0.3377, 0.1873], ["Si", 0.4861, 0.7836, 0.1797], ["Ga", 0.801, 0.6613, 0.8043], ["O", 0.5356, 0.7069, 0.2792], ["O", 0.9403, 0.3665, 0.7924], ["O", 0.828, 0.0985, 0.9658], ["O", 0.8959, 0.0049, 0.1611], ["O", 0.4866, 0.3442, 0.55], ["O", 0.7115, 0.8592, 0.4068], ["O", 0.0741, 0.1504, 0.0213], ["Ga", 0.1483, 0.9046, 0.554], ["Si", 0.6313, 0.6493, 0.6186], ["O", 0.7716, 0.1248, 0.7234], ["O", 0.7632, 0.648, 0.1712], ["O", 0.5365, 0.5751, 0.6745], ["O", 0.9355, 0.9486, 0.3802], ["O", 0.8883, 0.7818, 0.776], ["O", 0.4585, 0.7408, 0.8738], ["Si", 0.4666, 0.2525, 0.6436], ["Si", 0.6758, 0.1316, 0.2706], ["Ga", 0.0694, 0.1892, 0.169], ["Si", 0.992, 0.4312, 0.1162], ["O", 0.6511, 0.0377, 0.1611], ["Si", 0.8691, 0.4351, 0.8901], ["O", 0.2279, 0.1794, 0.1879], ["Ga", 0.3084, 0.7028, 0.574], ["O", 0.4025, 0.999, 0.7593], ["O", 0.2675, 0.4805, 0.5094], ["O", 0.41, 0.6988, 0.4619], ["O", 0.82, 0.8491, 0.0461], ["O", 0.0934, 0.8924, 0.1833], ["O", 0.0607, 0.8703, 0.6829], ["O", 0.2894, 0.8589, 0.5948], ["O", 0.0898, 0.5067, 0.0525], ["O", 0.1692, 0.2593, 0.4335], ["Ga", 0.9742, 0.8734, 0.09], ["Ga", 0.7088, 0.1081, 0.8624], ["Ga", 0.608, 0.8588, 0.5128], ["Ga", 0.105, 0.8489, 0.8386], ["O", 0.458, 0.9106, 0.2235], ["O", 0.4974, 0.4495, 0.8681], ["O", 0.3842, 0.7218, 0.1167], ["Ga", 0.8572, 0.826, 0.4141], ["Si", 0.4745, 0.0711, 0.4357], ["O", 0.7528, 0.6158, 0.6644], ["Ga", 0.4985, 0.0058, 0.1148], ["O", 0.0194, 0.1309, 0.3001], ["O", 0.3257, 0.6372, 0.7116], ["Ga", 0.0481, 0.6313, 0.9681], ["O", 0.155, 0.667, 0.5954], ["O", 0.1248, 0.2492, 0.8094], ["O", 0.6299, 0.2291, 0.9394], ["Ga", 0.1062, 0.7875, 0.2809], ["Si", 0.895, 0.6449, 0.198], ["O", 0.5727, 0.2491, 0.7251], ["Ga", 0.9808, 0.0785, 0.928], ["O", 0.658, 0.2496, 0.2136], ["O", 0.6542, 0.9705, 0.9237], ["Si", 0.8905, 0.0756, 0.6752], ["O", 0.0261, 0.5137, 0.4568], ["O", 0.5042, 0.3924, 0.0985], ["O", 0.5873, 0.8026, 0.0821], ["O", 0.374, 0.327, 0.3268], ["Ga", 0.7252, 0.7307, 0.0555], ["O", 0.8593, 0.9455, 0.628], ["O", 0.6875, 0.7108, 0.9034], ["O", 0.0789, 0.3265, 0.6124], ["Ga", 0.2075, 0.5937, 0.1419], ["O", 0.1619, 0.6481, 0.2789], ["O", 0.2556, 0.8721, 0.8791], ["Ga", 0.3903, 0.4462, 0.9887], ["Ga", 0.4243, 0.4316, 0.2277], ["O", 0.7962, 0.1136, 0.3239], ["O", 0.3172, 0.3073, 0.9684], ["O", 0.0205, 0.9224, 0.9468], ["Si", 0.5114, 0.6397, 0.3939], ["O", 0.9017, 0.5716, 0.89], ["O", 0.9307, 0.5173, 0.2068], ["O", 0.197, 0.0532, 0.5706], ["O", 0.4388, 0.9448, 0.9769], ["Ga", 0.3271, 0.7234, 0.9696]]}, "run_times": ["r²SCAN and HSE06 on the channel's crystal in our DFT code (8 atoms): 8 s on 16 vCPUs (Intel Xeon).", "melt, quench and vibrations of the glass with PET-MAD, 6 runs (122 atoms): 1,129 to 1,487 s each on 4 vCPUs (Intel Xeon).", "r²SCAN relaxation of the glass in our DFT code, 6 runs (122 atoms): 143 to 1,063 s each on 16 vCPUs (AMD EPYC, Intel Xeon).", "levels of the glass in our DFT code, once with HSE06 and twice with dielectric-dependent PBE0, 6 runs (122 atoms): 358 to 1,308 s each on 16 vCPUs (AMD EPYC, Intel Xeon).", "melt and quench of the insulator on the channel with PET-MAD, 10 runs (294 atoms): 701 to 1,653 s each on 16 vCPUs (AMD EPYC, Intel Xeon).", "r²SCAN relaxation of the stack in our DFT code, 10 runs (390 atoms): 196 to 499 s each on 16 vCPUs (AMD EPYC, Intel Xeon)."]}